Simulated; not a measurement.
{"formula": "LaTaO4", "space_group": "C2/c", "property": "surface energy and band edges", "of": {"face": "(1 1 0)", "termination": "LaO, with O at 0.49 Å beneath it as cut"}, "method": {"name": "r²SCAN on a slab, with HSE06 for the band edges that are marked so", "program": "dft", "known_error": "In our tests on ten faces, ionisation energies were on average 0.4 eV off in HSE06 and 0.8 in r²SCAN, and up to 1.1 and 1.7 too low (MgO), and seven faces' affinities 0.3 and 0.4 eV off on average, and up to 0.9 and 1.2; the surface energy is untested."}, "notes": ["The band edges are the crystal's own, and leave out the face's states in the gap.", "The cut breaks 18.2 La–O (2.43 to 2.60 Å) bonds per nm², for the two new faces together.", "The slab is bare and stoichiometric. A learned potential (PET-OMat) chose its cut and starting positions, from which r²SCAN relaxed it, with its middle held. A reconstruction may have been missed.", "The values leave out spin–orbit coupling.", "The remaining notes are on the crystal's structure and ground state.", "In a wide-gap oxide of Ti, V, Nb, Ta, Mo or W, the gap in r²SCAN is typically 0 to 15% below the measured edge of absorption, by our tests."], "caution": "Some of these results are doubtful; see the notes after them.", "structure": {"cell": {"a": 7.251, "b": 11.479, "c": 5.153, "beta": 129.34}, "sites": [["La", "4e", 0, 0.1328, 0.25], ["Ta", "4e", 0, 0.5969, 0.25], ["O", "8f", 0.1483, 0.2967, 0.6623], ["O", "8f", 0.2299, 0.4683, 0.196]], "relaxed_in": "r²SCAN", "starting_structure": "a calculated one from the Alexandria database", "slab": {"atoms": 48, "thickness_A": 20.2, "surface_cell": {"a": 5.15, "b": 6.79, "gamma": 70.2}}}, "values": {"surface_energy_J_per_m2": 1.06, "ionisation_energy_eV": 5.13, "electron_affinity_eV": 0.49, "ionisation_energy_hse06_eV": 5.78, "electron_affinity_hse06_eV": 0.09, "gap_at_face_eV": 4.32, "filled_surface_states_above_valence_top_eV": 0.1, "empty_surface_states_below_conduction_bottom_eV": 0.22, "tensile_surface_stress_averaged_over_directions_N_per_m": 2.0, "outer_atoms_move_out_from_slab_middle_A": {"O": 0.18, "La": -0.26}}, "ground_state": {"method": "r²SCAN", "program": "dft", "energy_above_hull_meV_per_atom": 0, "magnetic_order": "none"}, "notes_on_the_results": {"notes": ["The lowest of the face's empty states lies only 0.71 eV under the vacuum level, and so may reach well outside the face."]}, "run_times": {"this_property": ["The learned potential PET-OMat, first guess at the structure, which DFT may not use (12 atoms): 14 s on 4 vCPUs (AMD EPYC).", "The learned potential PET-OMat, screening and relaxations of candidate slabs, 3 runs (at most 128 atoms): from 86 s (1 face) to 11 min (14 faces) on 16 vCPUs (AMD EPYC), summing to 13 min.", "r²SCAN relaxation in a fixed cell, 6 runs (cell with vacuum): from 9 s (24 atoms, 12 k-points, 6 steps) to 41 s (60 atoms, 9 k-points, 8 steps) on 16 vCPUs (AMD EPYC), summing to 2.1 min.", "r²SCAN single point, 7 runs: from 10 s (12 atoms, 60 k-points) to 30 s (36 atoms, 6 k-points, cell with vacuum) on 4 vCPUs, summing to 2.1 min.", "r²SCAN single point, 5 runs (cell with vacuum): from 10 s (36 atoms, 16 k-points) to 20 s (60 atoms, 12 k-points) on 16 vCPUs (AMD EPYC), summing to 75 s.", "r²SCAN single point with band energies, 3 runs (cell with vacuum): from 38 s (36 atoms, 16 k-points, bands at 38 k-points) to 79 s (60 atoms, 12 k-points, bands at 29 k-points) on 16 vCPUs (AMD EPYC), summing to 2.6 min.", "r²SCAN single point with band energies, 2 runs (12 atoms, bands at 1 k-point): 8 s (36 k-points) and 9 s (45 k-points) on 4 vCPUs (AMD EPYC).", "HSE06 single point with band energies (12 atoms, 36 k-points, bands at 5 k-points): 13 s on 16 vCPUs (AMD EPYC).", "HSE06 single point, 3 runs (cell with vacuum): from 26 s (24 atoms, 9 k-points) to 34 s (36 atoms, 6 k-points) on 16 vCPUs (AMD EPYC), summing to 92 s.", "Together these used 5.8 vCPU-hours.", "These runs were for 3 cuts of its faces together."]}}